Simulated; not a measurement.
{"formula": "NaTlOsF6", "space_group": "P312", "property": "Mössbauer parameters", "of": {"nucleus": "189Os"}, "method": {"name": "r²SCAN", "program": "dft", "known_error": "These runs use the DFT code's usual PAW data, as the ground state did."}, "notes": ["The parameters are for atoms at rest. Velocities are for the γ ray of 36.2 keV. The coupling is eQVzz, for the ground level's tabulated quadrupole moment Q of +860 mb (Stone, IAEA, INDC(NDS)-0833, 2021).", "The hyperfine field rests on the calculated magnetic order, leaves out its orbital and dipolar parts, which can be as large, and isn't given as a value. It has hardly been tested at this nucleus, and may be several times off.", "The isomer shift is against a source of ¹⁸⁹Ir, from the density at the nucleus by a straight line that is fitted to the measured shifts of 5 sites. So few sites, none of them in an alloy, make the known error itself unsure, and three of them are complex ions, which we calculated in salts of our own choice. We haven't compared this nucleus's calculated couplings with measured ones.", "Spin–orbit coupling is left out, which can move the gradients at and beside Tl and Os. In our tests it moved some heavy elements' by next to nothing, and Bi's in Bi₂Se₃ by over half.", "The gradients are those of the magnetic state, whose order, uneven filling of the orbitals or slight distortion can give a site a gradient or an asymmetry that the structure's symmetry forbids.", "The gradient at Os depends on how its open d shell is filled, which spin–orbit coupling, left out here, can change. In our tests on four salts of Fe with nearly degenerate d orbitals, the splittings were mostly 1.6 to 3 times too large.", "The remaining notes are on the crystal's structure and ground state.", "The magnetic orders were compared without spin–orbit coupling, which is strong on Os, and can change which is lowest.", "r²SCAN can choose the wrong magnetic order, or give one to a crystal that really has none."], "caution": "The crystal's structure or ground state is in some doubt; see the notes after the results.", "structure": {"cell": {"a": 5.754, "c": 5.74}, "sites": [["Na", "1a", 0, 0, 0], ["Tl", "1d", "1/3", "2/3", 0.5], ["Os", "1e", "2/3", "1/3", 0], ["F", "6l", 0.3775, 0.0566, 0.8118]], "relaxed_in": "r²SCAN", "starting_structure": "a calculated one from the Alexandria database"}, "values": {"sites": {"Os": {"isomer_shift_mm_per_s": 1.55, "quadrupole_coupling_mm_per_s": 27.56, "Vzz_1e21_V_per_m2": 38.7, "asymmetry": 0.18, "Vzz_axis": "towards a neighbouring F", "contact_hyperfine_field_T": null}}}, "ground_state": {"method": "r²SCAN", "program": "dft", "energy_above_hull_meV_per_atom": 47, "magnetic_order": "ferromagnetic", "kind_of_order_is_decided_in_this_method": false}, "notes_on_the_results": {"notes": ["At Os the calculation gives a contact hyperfine field of −97.6 T, counted as positive along the crystal's net spin moment.", "By Löwdin's projections in the DFT code, Os's d orbitals hold 5.71 electrons, and dxy + dx²−y² − (dxz + dyz)/2 − dz² is +0.74, with z along the axis of Vzz. These counts move charge from anions to cations, so they compare only between sites with like neighbours, and to about 0.03 electron. A positive imbalance makes Vzz more positive, but uneven p orbitals, which aren't counted, often outweigh it.", "The remaining notes are on the crystal's structure and ground state.", "The magnetic order is undecided, since the lowest states are too close to rank with confidence.", "The gap depends on the order: in r²SCAN and on the same k-points, another state, with opposed spins and no net moment, has a gap that is 0.07 eV wider.", "A distortion to a lower symmetry strains the crystal by up to 1.2% and shifts atoms by up to 0.08 Å, which is averaged out in the structure that is given.", "Without a U, the gap in r²SCAN of a compound with moments on an open d shell can be several times too narrow."]}, "run_times": {"this_property": ["r²SCAN single point with electric field gradients (9 atoms, 240 k-points, spin-polarised): 87 s on 4 vCPUs (Intel Xeon).", "r²SCAN single point (9 atoms, 240 k-points, spin-polarised): 49 s on 16 vCPUs (Intel Xeon).", "Together these used 19 vCPU-minutes."]}}